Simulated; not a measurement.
{"formula": "Zr2TaGa2", "space_group": "P4/mbm", "property": "plasma frequency and Fermi velocity", "method": {"name": "r²SCAN", "program": "The DFT code and BoltzTraP2 26.3.1", "known_error": "In our tests on 28 metals, its plasma frequencies missed the measured ones by 13% in the median and were mostly too high, most of all in the magnets Fe and FeSn, at 1.7 and 2.6 times the measured."}, "notes": ["BoltzTraP2 interpolated the bands from 364 irreducible k-points. The sums over the Fermi surface are at 300 K, without spin–orbit coupling. The plasma frequency is Drude's, unscreened. All electrons are taken to have one mean free path λ, which isn't calculated. Correlations that make electrons heavier are left out.", "These are the figures of the magnetic order that is given, and can change much with that order.", "The remaining notes are on the crystal's structure and ground state.", "The magnetic orders were compared without spin–orbit coupling, which is strong on Ta, and can change which is lowest."], "caution": "The crystal's structure or ground state is in some doubt; see the notes after the results.", "values": {"plasma_frequency_eV": 2.92, "rms_fermi_velocity_1e5_m_per_s": 3.02, "resistivity_times_mean_free_path_1e-16_ohm_m2": 18.6, "lowest_plasma_frequency_eV": 2.87, "highest_plasma_frequency_eV": 3.01, "resistivity_times_mean_free_path_along_best_axis_1e-16_ohm_m2": 17.6, "resistivity_times_mean_free_path_along_worst_axis_1e-16_ohm_m2": 19.1}, "structure": {"cell": {"a": 7.111, "c": 3.696}, "sites": [["Zr", "4g", 0.1772, 0.6772, 0], ["Ta", "2b", 0, 0, 0.5], ["Ga", "4h", 0.3747, 0.8747, 0.5]], "relaxed_in": "r²SCAN", "starting_structure": "a calculated one from the Alexandria database"}, "ground_state": {"method": "r²SCAN", "program": "dft", "energy_above_hull_meV_per_atom": 55, "magnetic_order": "antiferromagnetic"}, "notes_on_the_results": {"notes": ["The plasma frequency is 2.87 eV in the ab plane and 3.01 along c, with a root mean square of 2.92. On their own k-mesh, these sums have 0.67 states per eV and atom at the Fermi level.", "The resistivity times λ is 19.1 × 10⁻¹⁶ Ω m² in the ab plane and 17.6 along c, with a harmonic mean of 18.6.", "The remaining notes are on the crystal's structure and ground state.", "DFT often gives a metal weak moments that the real one lacks, so this one's may not be real."]}, "run_times": {"this_property": ["r²SCAN single point with band energies, 7 runs (20 atoms, 250 k-points, spin-polarised): from 40 s (bands at 30 k-points) to 2.1 min (bands at 320 k-points) on 16 vCPUs (AMD EPYC), summing to 10 min.", "BoltzTraP2, band interpolation and Boltzmann transport, 4 runs (20 atoms, 24 bands): from 5 s (30 irreducible k-points) to 7 s (364 irreducible k-points) on 4 vCPUs (AMD EPYC), summing to 22 s.", "Together these used 2.8 vCPU-hours."]}}